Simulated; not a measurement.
{"formula": "Rb3In(IO3)6", "space_group": "P-1", "property": "band gap under pressure", "method": {"name": "r²SCAN, from cells of slightly less and more volume with the shape and atoms relaxed, at 0 K", "program": "dft", "known_error": "In our tests of r²SCAN on nine mostly stiff crystals without moments, the gap's dE/d ln V was on average 1.0 eV from the measured one and its dE/dP 7 meV per GPa, though a soft crystal's error per GPa can be many times that."}, "notes": ["The slopes leave out spin–orbit coupling, which can change them.", "The remaining notes are on the crystal's structure and ground state.", "The gap in r²SCAN is typically 20 to 30% too narrow, by our tests."], "caution": "Some of these results are doubtful; see the notes after them.", "values": {"gap_slope_with_pressure_meV_per_GPa": -31.4, "gap_slope_with_log_volume_eV": 0.9, "least_direct_gap_slope_with_log_volume_eV": -0.67, "hydrostatic_bulk_modulus_GPa": 28.5}, "structure": {"cell": {"a": 7.091, "b": 7.096, "c": 10.756, "alpha": 88.06, "beta": 71.72, "gamma": 72.76}, "sites": [["Rb", "1a", 0, 0, 0], ["Rb", "2i", 0.1657, 0.0216, 0.6031], ["In", "1e", 0.5, 0.5, 0], ["I", "2i", 0.032, 0.5247, 0.8105], ["I", "2i", 0.4102, 0.4499, 0.3633], ["I", "2i", 0.4413, 0.9627, 0.1901], ["O", "2i", 0.0408, 0.5515, 0.3214], ["O", "2i", 0.0758, 0.2093, 0.1847], ["O", "2i", 0.1686, 0.5401, 0.0504], ["O", "2i", 0.2923, 0.1505, 0.8134], ["O", "2i", 0.3048, 0.8471, 0.3265], ["O", "2i", 0.3389, 0.5668, 0.6151], ["O", "2i", 0.4062, 0.2007, 0.3987], ["O", "2i", 0.4283, 0.8163, 0.0548], ["O", "2i", 0.4732, 0.6026, 0.8157]], "relaxed_in": "r²SCAN", "starting_structure": "a calculated one from the Materials Project"}, "ground_state": {"method": "r²SCAN", "program": "dft", "energy_above_hull_meV_per_atom": 0, "band_gap_eV": 3.38, "band_gap_with_spin_orbit_eV": 3.34, "magnetic_order": "none"}, "notes_on_the_results": {"notes": ["With 2% less and more volume (steps of 0.02 in ln V), and the shape and atoms relaxed, the pressure changes by +0.61 and −0.53 GPa, which is a bulk modulus of 28.5 GPa. Each 1% of volume changes a by 0.32%, b by 0.30% and c by 0.36%, and the angles too.", "The r²SCAN gap changes by −18 meV when squeezed and by +18 meV when stretched, so dE/d ln V is 0.90 eV and dE/dP is −31.4 meV per GPa.", "The least direct gap changes by +14 meV when squeezed and by −12 meV when stretched, so its dE/d ln V is −0.67 eV and its dE/dP is 23.4 meV per GPa.", "A slope of under 1 eV in the volume is within the method's error, so even its sign is unsure."]}, "run_times": {"this_property": ["r²SCAN relaxation in a fixed cell, 9 runs (28 atoms, 90 k-points): from 56 s (4 steps) to 2.2 min (7 steps) on 16 vCPUs (Intel Xeon), summing to 13 min.", "r²SCAN single point with band energies, 3 runs (28 atoms, 24 k-points, bands at 55 k-points): 19 to 25 s each on 16 vCPUs (Intel Xeon), summing to 68 s.", "Together these used 3.9 vCPU-hours."]}}